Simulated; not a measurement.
{"formula": "Ag2TeO3", "space_group": "P2_1/c", "property": "point defect", "of": {"defect": "interstitial H"}, "method": {"name": "r²SCAN supercell at one k-point, searched from several starting structures in PBEsol, corrected for its size, and set against HSE06's band edges", "program": "VASP 6.6.1, with our DFT code for the band edges and the permittivity, and pydefect 0.10.1 for the correction"}, "notes": ["Charges from +1 to −1 were calculated, in a supercell of 96 atoms whose images lie 11.8 Å apart. There, at one mean-value k-point, away from Γ, VASP relaxed twelve defect structures with PBEsol, and then, with r²SCAN, the best at each charge that the defect held. A relaxation stops, often at its first step in the second functional, once it is predicted to gain under 4 meV more in the first or 8 meV in the second, and that gain is counted. One that runs out of steps may have up to 50 meV left. The size correction (after Kumagai and Oba) uses a static permittivity of 10.0 to 13.6 by axis.", "The band edges are HSE06's, by our DFT code, 3.1 eV apart. Aligned by the mean electrostatic potential, HSE06's valence-band top lies 0.80 eV below r²SCAN's, and its conduction-band bottom 0.32 eV above r²SCAN's, whose gap is 2.00 eV with the supercell's settings. These values leave out spin–orbit coupling, which narrows the ground state's gap by 0.03 eV. Unless it is said below, a deep level stays put while those edges move, so its depth changes by that edge's shift.", "Only its likeliest places were calculated, so a lower one may have been missed. Only the nearest neighbours are listed, so longer bonds may be left out.", "The remaining notes are on the crystal's structure and ground state.", "r²SCAN puts Cu's and Ag's filled d levels too high, so such a compound's gap is typically 0.8 to 1.5 eV too narrow, and can close."], "caution": "Some of these results are doubtful; see the notes after them.", "structure": {"cell": {"a": 4.912, "b": 10.467, "c": 7.149, "beta": 93.43}, "sites": [["Ag", "4e", 0.2635, 0.0737, 0.3861], ["Ag", "4e", 0.2625, 0.7521, 0.8867], ["Te", "4e", 0.2427, 0.0978, 0.8642], ["O", "4e", 0.1409, 0.611, 0.6277], ["O", "4e", 0.2424, 0.531, 0.1799], ["O", "4e", 0.2753, 0.2377, 0.6997]], "relaxed_in": "r²SCAN", "starting_structure": "a measured one from the Crystallography Open Database"}, "values": {"stable_charges": null, "transition_levels": null, "formation_energy_with_fermi_level_at_valence_band_top_eV": null, "formation_energy_with_fermi_level_in_mid_gap_eV": null}, "ground_state": {"method": "r²SCAN", "program": "our DFT code", "energy_above_hull_meV_per_atom": 32, "magnetic_order": "none"}, "notes_on_the_results": {"notes": ["The defect's levels aren't settled, since at a charge of −1 the whole cell rearranged.", "The study goes on without counting those runs of the defect, so none of the numbers below is settled. As the Fermi level rises through the gap, the defect's charge goes from +1 to −1. (+1/−1) isn't settled: at a charge of 0, the search for a trapped electron found only one that has at most a quarter of its orbital on any one atom, and whose depth this method can't give. Such a carrier can still be a small polaron that one atom shares with its neighbours. By r²SCAN or r²SCAN+rVV10, with the self-interaction taken out, most that we examined had over two thirds of their orbital on seven atoms. Whatever that state's energy, the charges +1 and −1 cross 2.15 eV above the valence-band top and 0.96 eV below the conduction-band bottom, so the donor level is at least that deep. The charge of −1 may not be stable at all, since the state at a charge of 0 may lie lower.", "At a charge of +1, it has 1 O at 0.98 Å. At a charge of −1, it has 3 Ag at 1.77 to 1.82 Å, and one O atom has moved 0.9 Å away from it.", "Formation energy, not settled: 0.97 eV with the Fermi level in mid-gap (−0.59 eV at the valence-band top and 0.60 eV at the conduction-band bottom), with a chemical potential, counted from the element at 0 K, of −1.15 eV for H, in equilibrium with solid TeO₂ from the Materials Project, solid Ag₁₃O₆Te (structure by analogy), solid AgTeO₃ from the Materials Project and solid HTeO₃ from the Materials Project. By these energies the crystal can't form from O₂ at 1000 K and 1 bar (−1.10 eV for O), so, of the growths that its competing phases allow, the one that needs the least of that gas is taken, whether or not it is the best. Steam and other gaseous compounds are counted only as solids at 0 K, so in a crystal that hydrogen reduces easily the true energy is higher. Where the energy is below zero, the defect would form until it had moved the Fermi level. These energies put the crystal 32 meV per atom above its competing phases of other formulas, so it is taken as level with them, which narrows the chemical potentials' range or fixes them. From H₂ gas at 1000 K and 1 bar, whatever else that would form, H⁺ costs −1.03 eV with the Fermi level at the valence-band top.", "At a charge of −1 at least one starting structure didn't settle, or rearranged the whole cell, and is left out.", "These further numbers aren't settled. A state at a charge of 0 isn't counted, since a carrier might trap itself more deeply. Another state at a charge of −1 isn't counted, since the whole cell rearranged. If they are counted, then by r²SCAN's own states, at +1, 0 and −1, the metastable (+1/0) lies 0.08 eV below the conduction-band bottom, and the uncounted state at a charge of −1 misses being stable by 0.38 eV. A carrier in a wide orbital is counted from its band edge there, and moves with it from r²SCAN to HSE06. The energy of an electron in a wide orbital depends on the cell. At its one k-point, the perfect crystal's lowest empty level lies 0.16 eV above the conduction-band bottom. At a charge of 0 the search for a trapped electron found one that is bound by 0.52 eV, but only 17% of it lies on its leading atom. The distortion that traps the electron costs 0.78 eV, so that its light would peak at 1.83 eV."], "on_the_method": {"known_error": "This sort of defect wasn't checked systematically, but donors' levels deeper than 0.1 eV were 0.4 eV from measured ones on average, and anion vacancies' 0.6 eV; formation energies were 0.5 eV off for Schottky and Frenkel pairs, nearly all in halides, and a like calculation of neutral oxygen vacancies was 0.8 eV off."}}, "run_times": {"this_property": ["Our DFT code, r²SCAN single point (24 atoms, 36 k-points): 12 s on 4 vCPUs (AMD EPYC 9R45).", "Our DFT code, HSE06 single point with band energies (24 atoms, 45 k-points, bands at 1 k-point): 5.6 min on 16 vCPUs (AMD EPYC).", "Our DFT code, r²SCAN single point with band energies (24 atoms, 72 k-points, bands at 4 k-points): 14 s on 16 vCPUs (AMD EPYC).", "Our DFT code, r²SCAN DFPT Γ-point phonons, permittivity and Born charges with their ground state (24 atoms, 48 k-points, further k-points of its own for the field's response): 2.0 min on 16 vCPUs (Intel Xeon).", "pydefect, finite-size charge corrections, 20 runs: 2 to 3 s each on 4 vCPUs (AMD EPYC), summing to 47 s.", "Its runs, timed or not, include those on the perfect crystal, and any on an element, but not those behind its hull of competing phases."]}}